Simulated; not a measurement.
{"property": "hyperfine couplings of a paramagnetic defect, as ESR and ENDOR would see them", "host": "α-quartz SiO₂", "formula": "SiO2", "defect": "As on a site of Si", "symbol": "As_Si", "charge": 0, "spin_S": "1/2", "method": "Every coupling is calculated by DFT, and not measured, in the plane-wave PAW program VASP 6.6.1 (a patched build), with the tensors as in Szász, Hornos, Marsman and Gali (Phys. Rev. B 88, 075202). Each is under its method's name: the screened hybrid HSE06; DD-PBE0, an unscreened hybrid with a share of 1/ε∞ = 0.417 of exact exchange (with ε∞ from r²SCAN in our DFT code); the meta-GGA r²SCAN; or the GGA PBEsol. With less exact exchange a trapped carrier tends to spread further. The cell has 144 sites, on r²SCAN's lattice from our DFT code, with the Γ point alone, a cutoff of 400 eV and the PAW files As_GW, O and Si_GW. The starting structure and the spin came from an earlier search over sites, shapes and spins, in r²SCAN and HSE06 in our DFT code. HSE06 relaxed it at that spin, aiming at forces under 0.05 eV/Å. Each method was then made self-consistent at that one structure and spin, from HSE06's orbitals. The contact term includes VASP's perturbative term for the core's polarisation at O, which VASP finds with a GGA's potential in every method. It leaves out the frozen core's polarisation at As and Si. The calculation is scalar-relativistic, with no spin–orbit coupling, and so has no g shift and no orbital term. It has no vibrations either. Nuclear spins, moments and abundances are from EasySpin's table, after Stone (IAEA INDC(NDS)-0658 and 0650).", "lab_check": "For nuclei other than transition-metal guests' own, the method passed its check against 73 measured couplings of 45 centres: HSE06's median error in a coupling's size was 7%, with 65 within 30%. DD-PBE0's was 7%, r²SCAN's 10% and PBEsol's 19%. HSE06's median error in 16 measured quadrupole couplings' sizes was 8%, and 58 of 71 centres had the point group of their source's model. Signs weren't checked, and many of the measured values were read from abstracts or from others' tables. Another 8 measured centres have no finished calculation.", "known_error": "In tests in HSE06 on a few centres, the largest coupling of the atom with the most spin changed by up to 7% in a cell twice as large (5 centres, in SiC, AlN, Si₃N₄ and HfO₂), by up to 3% with a higher cutoff and finer grids (9 centres), and by under 1% when relaxed further (10). In the first two of those tests, weaker couplings changed by up to 11% and 6%. All of those were at the Γ point. For five more centres in smaller cells of InGaZnO₄, In₂O₃ and ZnO, three of them at a mean-value point, the higher cutoff and finer grids changed none by over 4%. In narrower gaps the spin reaches further, and the errors are larger: for Se⁺ in Si, in PBEsol, 512 sites on a mesh changed the nearest Si's coupling by about 20%, and a weaker one by over a factor of two. Each PAW file was tested on a few small radicals or free ions, against all-electron X2C in PySCF in the same functional, with the coupling's operator by our own code. Each isotope below has VASP's error in a for the worst test with s-like spin, and for the worst with pure p or d spin, whose a comes from polarisation alone, where there was such a test. Those errors are percentages of the all-electron HSE06 value, and a positive one lies on the side away from zero. With p or d spin, much of r²SCAN's and PBEsol's difference from HSE06 in a is this error in the core's treatment, so b and the atoms' spins compare the functionals more fairly. The field gradients weren't tested in that way. Quadrupole couplings of B, Zn, Ga, Ge and In may be somewhat off. Searching 61 defects again, with three times the random moves, found a lower state at 7 of their 183 stable charges (4%).", "definitions": "Couplings are for H = S·A·I, with the state's whole spin S, and include the sign of the isotope's magnetic moment. The isotropic part a is the contact term. The axial part b is half of the dipolar principal value of largest size, so an axial tensor has a + 2b along its axis and a − b across it. At g = 2, 28.0 MHz splits a line by 1 mT. Vzz is the electric field gradient's principal value of largest size, and η is |Vxx − Vyy|/|Vzz|. In the methods other than HSE06, b and Vzz are from the principal values whose axes lie nearest to HSE06's. An atom's spin is the net spin, in electrons, of all the space that is nearer to it than to any other atom, so a vacancy's is shared among its neighbours. The parts by angular momentum are those within its PAW sphere, which misses much of a diffuse orbital and can take in some of a neighbour's. Places are in Å from the defect's middle. They and the axes are in the Cartesian frame of the primitive cell below. A small v is a vacancy.", "notes": ["In the search this charge was never the lowest, at any Fermi level in the gap, so it would be seen only out of equilibrium, as after light or irradiation."], "structure_in_HSE06": {"in_words": "One As lies on a 4-fold site of Si, with 4 O at 1.74 to 1.82 Å.", "atoms_as_element_x_y_z_spin": ["As 0.00 0.00 0.00 0.40", "O 1.58 0.42 0.57 0.04", "O -0.45 1.58 -0.56 0.04", "O 0.45 -0.67 -1.63 0.23", "O -0.81 0.02 1.63 0.23"]}, "spin_on_all_atoms_by_element": {"HSE06": {"As": 0.4, "O": 0.59, "Si": 0.01}, "DD-PBE0": {"As": 0.41, "O": 0.58, "Si": 0.01}, "r²SCAN": {"As": 0.39, "O": 0.6, "Si": 0.01}, "PBEsol": {"As": 0.37, "O": 0.61, "Si": 0.02}}, "isotopes": {"⁷⁵As": {"I": "3/2", "γ/2π_MHz/T": 7.315, "Q_barn": 0.314, "natural_abundance_percent": 100.0, "tests_on_radicals": {"with s-like spin": {"all_electron_a_in_HSE06_MHz": 1127, "VASP's_error_percent": {"HSE06": 2, "r²SCAN": -3, "PBEsol": 3}}, "with pure p spin": {"all_electron_a_in_HSE06_MHz": -25.0, "VASP's_error_percent": {"HSE06": 43, "r²SCAN": 218, "PBEsol": -30}}, "VASP's_error_in_b_in_HSE06_percent": 1}}, "¹⁷O": {"I": "5/2", "γ/2π_MHz/T": -5.774, "Q_barn": -0.0256, "natural_abundance_percent": 0.038, "tests_on_radicals": {"with s-like spin": {"all_electron_a_in_HSE06_MHz": -275, "VASP's_error_percent": {"HSE06": 3, "r²SCAN": 15, "PBEsol": 6}}, "with pure p spin": {"all_electron_a_in_HSE06_MHz": -58.8, "VASP's_error_percent": {"HSE06": 5, "r²SCAN": 69, "PBEsol": 19}}, "VASP's_error_in_b_in_HSE06_percent": 2}}, "²⁹Si": {"I": "1/2", "γ/2π_MHz/T": -8.465, "natural_abundance_percent": 4.6832, "tests_on_radicals": {"with s-like spin": {"all_electron_a_in_HSE06_MHz": -416, "VASP's_error_percent": {"HSE06": 1, "r²SCAN": -5, "PBEsol": 2}}, "with pure p spin": {"all_electron_a_in_HSE06_MHz": -145, "VASP's_error_percent": {"HSE06": 3, "r²SCAN": -15, "PBEsol": 8}}, "VASP's_error_in_b_in_HSE06_percent": -1}}}, "about_the_shells": "No symmetry was imposed on the runs. The approximate point group has those of the crystal's operations that keep the nearby atoms within 0.07 Å (0.2 Å in a flexible network, if its bonds match), and the main spins and their couplings within 15%, in HSE06 or on a mesh if one was run. Spins and tensors are averaged over it, since the supercell and its k-point often have less symmetry than the defect. Where they split like nuclei by more than that, the group found is too low. A shell is the nuclei of one element that lie about as far from the defect's middle and whose principal values match within about 5% of the largest, by symmetry or by chance. Its values are their mean, and its place, neighbours and axis are those of one of them. Only the defect's own atoms, those with the most spin and the most strongly coupled are given, and none that lies nearly as close to the defect's image in the next cell. The values are for one frozen structure, whose spin can be gathered on fewer atoms than ESR finds. A real centre that hops or tunnels between like distortions shows their average, and one on another of the host's sites may differ.", "approximate_point_group": "C2", "shells": [{"nucleus": "⁷⁵As", "count": 1, "role": "the defect's own and the one with the most spin in HSE06", "place_Å": "0.00 0.00 0.00", "neighbours": "4 O at 1.74 to 1.82 Å", "spin_on_each_atom": {"HSE06": 0.401, "DD-PBE0": 0.412, "r²SCAN": 0.391, "PBEsol": 0.373}, "spin_in_its_sphere_in_HSE06": {"s": 0.166, "p": 0.088, "d": 0.017}, "isotropic_a_MHz": {"HSE06": 4088, "DD-PBE0": 4195, "r²SCAN": 3951, "PBEsol": 3877}, "axial_b_MHz": {"HSE06": 86.7, "DD-PBE0": 97.7, "r²SCAN": 81.7, "PBEsol": 67.6}, "principal_values_in_HSE06_MHz": [4261, 4024, 3978], "axis_of_b_in_HSE06": "0.50 0.87 0.00", "quadrupole_coupling_eQVzz/h_MHz": {"HSE06": -76.1, "DD-PBE0": -85.6, "r²SCAN": -72.8, "PBEsol": -59.8}, "η_in_HSE06": 0.5}, {"nucleus": "¹⁷O", "count": 2, "place_Å": "0.45 -0.67 -1.63", "from_the_nearest_atom_with_the_most_spin_Å": 1.82, "neighbours": "1 Si at 1.62 Å and 1 As at 1.82 Å", "spin_on_each_atom": {"HSE06": 0.23, "DD-PBE0": 0.232, "r²SCAN": 0.231, "PBEsol": 0.226}, "spin_in_its_sphere_in_HSE06": {"s": 0.015, "p": 0.193}, "isotropic_a_MHz": {"HSE06": -128, "DD-PBE0": -138, "r²SCAN": -138, "PBEsol": -114}, "core's_part_of_a_in_HSE06_MHz": 31.7, "axial_b_MHz": {"HSE06": -39.9, "DD-PBE0": -40.7, "r²SCAN": -40.4, "PBEsol": -37.5}, "principal_values_in_HSE06_MHz": [-208, -88.1, -87.6], "axis_of_b_in_HSE06": "-0.41 -0.06 0.91", "quadrupole_coupling_eQVzz/h_MHz": {"HSE06": -6.04, "DD-PBE0": -6.24, "r²SCAN": -5.82, "PBEsol": -5.59}, "η_in_HSE06": 0.66}, {"nucleus": "¹⁷O", "count": 2, "place_Å": "-0.45 1.58 -0.56", "from_the_nearest_atom_with_the_most_spin_Å": 1.74, "neighbours": "1 Si at 1.63 Å and 1 As at 1.74 Å", "spin_on_each_atom": {"HSE06": 0.04, "DD-PBE0": 0.037, "r²SCAN": 0.04, "PBEsol": 0.046}, "spin_in_its_sphere_in_HSE06": {"s": 0.003, "p": 0.032}, "isotropic_a_MHz": {"HSE06": -23.6, "DD-PBE0": -22.0, "r²SCAN": -26.3, "PBEsol": -27.5}, "core's_part_of_a_in_HSE06_MHz": 5.26, "axial_b_MHz": {"HSE06": -7.57, "DD-PBE0": -7.29, "r²SCAN": -7.63, "PBEsol": -8.03}, "principal_values_in_HSE06_MHz": [-38.7, -16.2, -15.9], "axis_of_b_in_HSE06": "0.20 0.97 -0.10", "quadrupole_coupling_eQVzz/h_MHz": {"HSE06": -7.88, "DD-PBE0": -8.07, "r²SCAN": -7.67, "PBEsol": -7.45}, "η_in_HSE06": 0.38}, {"nucleus": "¹⁷O", "count": 2, "place_Å": "2.29 -1.55 -3.12", "from_the_nearest_atom_with_the_most_spin_Å": 4.17, "neighbours": "2 Si at 1.61 to 1.62 Å", "spin_on_each_atom": {"HSE06": 0.014, "DD-PBE0": 0.012, "r²SCAN": 0.016, "PBEsol": 0.018}, "spin_in_its_sphere_in_HSE06": {"p": 0.012}, "isotropic_a_MHz": {"HSE06": -3.5, "DD-PBE0": -3.58, "r²SCAN": -4.55, "PBEsol": -3.59}, "core's_part_of_a_in_HSE06_MHz": 2.06, "axial_b_MHz": {"HSE06": -2.66, "DD-PBE0": -2.4, "r²SCAN": -3.05, "PBEsol": -3.22}, "principal_values_in_HSE06_MHz": [-8.82, -0.87, -0.8], "axis_of_b_in_HSE06": "0.80 -0.44 -0.40", "quadrupole_coupling_eQVzz/h_MHz": {"HSE06": -4.98, "DD-PBE0": -5.08, "r²SCAN": -4.75, "PBEsol": -4.69}, "η_in_HSE06": 0.3}, {"nucleus": "²⁹Si", "count": 2, "place_Å": "1.26 -2.02 -1.97", "from_the_nearest_atom_with_the_most_spin_Å": 3.09, "neighbours": "4 O at 1.61 to 1.62 Å", "spin_on_each_atom": {"HSE06": 0.004, "DD-PBE0": 0.003, "r²SCAN": 0.003, "PBEsol": 0.005}, "spin_in_its_sphere_in_HSE06": {"p": 0.001, "d": 0.003}, "isotropic_a_MHz": {"HSE06": 4.32, "DD-PBE0": 5.85, "r²SCAN": 4.95, "PBEsol": 2.17}, "axial_b_MHz": {"HSE06": -1.53, "DD-PBE0": -1.51, "r²SCAN": -1.49, "PBEsol": -1.52}, "principal_values_in_HSE06_MHz": [6.09, 5.6, 1.26], "axis_of_b_in_HSE06": "-0.42 0.87 -0.27"}, {"nucleus": "²⁹Si", "count": 2, "place_Å": "-1.32 2.20 -1.79", "from_the_nearest_atom_with_the_most_spin_Å": 3.13, "neighbours": "4 O at 1.61 to 1.63 Å", "spin_on_each_atom": {"HSE06": 0.002, "DD-PBE0": 0.001, "r²SCAN": 0.001, "PBEsol": 0.002}, "spin_in_its_sphere_in_HSE06": {"d": 0.001}, "isotropic_a_MHz": {"HSE06": 0.4, "DD-PBE0": 0.94, "r²SCAN": 0.53, "PBEsol": -0.66}, "axial_b_MHz": {"HSE06": 0.28, "DD-PBE0": 0.26, "r²SCAN": 0.28, "PBEsol": 0.33}, "principal_values_in_HSE06_MHz": [0.96, 0.33, -0.11], "axis_of_b_in_HSE06": "0.70 -0.15 -0.70"}, {"nucleus": "²⁹Si", "count": 2, "place_Å": "2.68 -0.08 -3.68", "from_the_nearest_atom_with_the_most_spin_Å": 4.55, "neighbours": "4 O at 1.60 to 1.62 Å", "spin_on_each_atom": {"HSE06": 0.0, "DD-PBE0": 0.0, "r²SCAN": 0.0, "PBEsol": 0.0}, "isotropic_a_MHz": {"HSE06": 0.71, "DD-PBE0": 0.68, "r²SCAN": 0.76, "PBEsol": 0.82}, "axial_b_MHz": {"HSE06": -0.2, "DD-PBE0": -0.2, "r²SCAN": -0.21, "PBEsol": -0.21}, "principal_values_in_HSE06_MHz": [0.93, 0.89, 0.31], "axis_of_b_in_HSE06": "-0.69 -0.19 0.69"}, {"nucleus": "²⁹Si", "count": 2, "place_Å": "-4.72 0.26 -0.01", "from_the_nearest_atom_with_the_most_spin_Å": 4.73, "neighbours": "4 O at 1.61 to 1.62 Å", "spin_on_each_atom": {"HSE06": 0.0, "DD-PBE0": 0.0, "r²SCAN": 0.0, "PBEsol": 0.0}, "isotropic_a_MHz": {"HSE06": 0.41, "DD-PBE0": 0.43, "r²SCAN": 0.5, "PBEsol": 0.41}, "axial_b_MHz": {"HSE06": -0.14, "DD-PBE0": -0.14, "r²SCAN": -0.13, "PBEsol": -0.13}, "principal_values_in_HSE06_MHz": [0.56, 0.53, 0.14], "axis_of_b_in_HSE06": "0.98 -0.22 0.00"}], "agreement_between_methods": {"about": "Each is against HSE06. The overlap is 1 − Σ|s − s′|/Σ(|s| + |s′|) over all atoms, and is 1 where their spins are the same. The counts and the mean are over the shells above that have a principal value of 5 MHz or more in HSE06, and the mean is of the changes' sizes, in the principal value whose axis lies nearest to that of HSE06's largest.", "DD-PBE0": {"overlap_of_the_atoms'_spins": 0.98, "shells_with_the_same_sign_of_a": "5 of 5", "same_strongest_shell": true, "mean_change_in_the_largest_principal_value_percent": 9}, "r²SCAN": {"overlap_of_the_atoms'_spins": 0.99, "shells_with_the_same_sign_of_a": "5 of 5", "same_strongest_shell": true, "mean_change_in_the_largest_principal_value_percent": 9}, "PBEsol": {"overlap_of_the_atoms'_spins": 0.96, "shells_with_the_same_sign_of_a": "5 of 5", "same_strongest_shell": true, "mean_change_in_the_largest_principal_value_percent": 15}}, "host_crystal": {"space_group": "P3_221", "primitive_cell_Å": ["4.9192 0.0000 0.0000", "-2.4596 4.2602 0.0000", "0.0000 0.0000 5.4160"], "supercell_matrix": [[-2, 1, 0], [-2, -3, 0], [2, 1, 2]], "nearest_image_Å": 13}, "run_times": ["a rough start in PBEsol or PBEsol+U, an HSE06 relaxation, and the couplings in HSE06 and then in the three other methods, in VASP (144 atoms): 3,998 s on 16 vCPUs (AMD EPYC)."]}